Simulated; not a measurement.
{"property": "core-level binding energies and their shifts (XPS)", "surface": "bare Ru(0001)", "species": "AlMeCl2 (dichloro(methyl)aluminium), after a reaction on the surface. It is split into CH3AlCl (bonded to the surface's Ru) and Cl (bonded to the surface's Ru). Within the adsorbate 1 Al–Cl bond opened.", "structure_from": "r²SCAN+rVV10 in our DFT code relaxed it, after a search with a learned potential. That search was for the whole adsorbate and met this product on the way, so other products may lie lower, and the barrier to it wasn't calculated. In that functional it lies at -2.84 eV from the clean slab and the free adsorbate.", "series": ["Core levels of the products of the adsorption of the methylaluminium chlorides on bare Ru(0001), changing the number of Cl", "Core levels of the products of the adsorption of compounds of Al on bare Ru(0001), changing the ligands", "Core levels of the products of the adsorption of AlMeCl2 on the close-packed faces of bare metals, changing the metal", "Core levels of the products of the adsorption of AlMeCl2 on the metals, nitrides and oxides that meet in selective deposition, changing the surface", "Core levels of the products of the adsorption of AlMeCl2 on Ru(0001), changing how the surface is ended"], "slab": "The slab was cut from the bulk crystal, with 4 atomic layers. The lowest 2 are held at the bulk's places. Here its cell has 64 Ru, Al, C, 3 H and 2 Cl in all, on 1.01 nm², which makes 0.99 of the added species per nm².", "definition": "A binding energy is the energy that takes one electron out of that atom's core shell, with the other electrons relaxed and the nuclei held, as in the main line of an X-ray photoelectron spectrum (XPS). It counts from the Fermi level. For a shift from a gas, the clean face's work function is added. A shift is this line less the other, so that a positive one is a higher binding energy. Its initial-state part is the change in the depth of the shell's Kohn–Sham level without a hole, and its final-state part is the rest, which is negative where the hole is better screened. Satellites, multiplets and vibrations are left out.", "method": "Plane-wave PAW DFT in VASP 6.6.1, in r²SCAN, RPBE and PBEsol, all on that one structure, with a cutoff of 450 eV, real-space projectors, Gaussian smearing of 0.15 eV, a shifted 3×3 mesh, and the Coulomb kernel cut off across the vacuum. The PAW files are Ru, Al_GW, C, H and Cl_GW. Each energy is the difference of two self-consistent total energies, with and without the hole (ΔSCF). The hole is spherical and has no spin, and the rest of the core is frozen. The runs have no spin. The electron goes to the Fermi level. Our own classical correction, for a charge and its mirror image with the calculated dipole, takes out the repulsion of the hole's periodic images. Charges are Bader's, from critic2, and count the hole's own. They're only a rough guide to a shift, since a hole makes its atom's basin swell, and the border between two atoms of one element moves easily. So a species' gain of Bader electrons overstates what the hole draws from the slab, most of all where its atom is bonded to the surface. A bond here is a distance within about 0.4 Å of the sum of two covalent radii. For H that is 0.3 Å, so a line's fragment may be named without an H that bridges to the surface.", "scale": "The calculation gives only differences, so each functional is made to match one measured line of each element, which no shift depends on: Al 2p3/2 at 72.7 eV from the Fermi level in aluminium (as given by Preobrajenski et al., 2021); Cl 2p3/2 at 207.39 eV in HCl gas (as given by Beach, 1985); C 1s at 290.84 eV in CH4 gas (as given by Wang and Chong, 2025); Ru 3d5/2 at 280 eV from the Fermi level in ruthenium (as given by the X-Ray Data Booklet).", "known_errors": "Our lab check was on faces of metals, clean and with atoms or small molecules. r²SCAN missed 19 measured shifts of the substrate's own top atoms by 0.07 eV on average, or 20% of their mean size (RPBE by 0.06 eV and PBEsol by 0.06 eV), and by 0.1 at most, and had the right sign in 15 of the 15 of 0.2 eV or more. It missed 34 binding energies by 0.20 eV on average, or 0.05% (RPBE by 0.26 eV and PBEsol by 0.27 eV), and by 0.7 at most. In a change of those from one species or surface to another it missed by 0.29 eV, or 23% of the changes' mean size. That met our own marks. It had no case like this one, with such a species on this sort of substrate, so these values' errors may be larger. The scale of Al is set in a metallic crystal, and carries over to other materials less well. On such scales r²SCAN's binding energies of gases were off from measurements by -0.1 to +0.1 eV for Sn, -1.2 to -0.3 eV for Ti, -1.1 to -0.3 eV for Cr, +0.3 to +0.4 eV for Fe and +0.2 to +0.9 eV for Co (at most 0.3%), and no other element was tested. A distance between such a line and another element's has that error too, and shifts between like compounds should be surer. On the molecules by which we chose the PAW files, r²SCAN's shifts differed on average from those of all-electron PySCF, whose whole core relaxes, by 0.15 eV for Al (6%; 6 molecules; 0.09 eV in the final-state part alone), 0.09 eV for Cl (3%; 7 molecules; 0.03 eV in the final-state part alone), 0.05 eV for C (1%; 10 molecules; 0.03 eV in the final-state part alone) and 0.34 eV for Ru (5%; 3 molecules; 0.07 eV in the final-state part alone). In tests on Al, Cu or Ru, a line moved by 0.02 eV on average and 0.07 at most with the holes twice as far apart, at the same coverage (6 holes, in PBEsol); by 0.01 eV on average and 0.02 at most with a finer k-mesh (6 holes, in PBEsol); by 0.04 eV on average and 0.14 at most with a cutoff of 600 eV and exact projectors (6 holes, in r²SCAN). At the top of a tall species the holes' distance moved one by 0.11 eV. No thicker slab of a metal was tested. No shift of a surface species from a free molecule was checked against measurements, and such a one also has the error of the face's vacuum level. The lines are for this coverage, and include the field of the species in the other cells. In three PBEsol tests outside metals, a quarter of the coverage moved a line by 0.14 to 0.37 eV, or 14 to 27% of the species' change to the vacuum level. A line also depends on its structure: bonds 0.02 Å shorter moved one molecule's Hf 4f by 0.22 eV.", "substrate": {"about": "Its own lines are of a hole in a supercell of 96 atoms of the bulk crystal, at the slab's calculated lattice. The scales' crystals have lattices of their own, so even a pure metal's line can differ a little from the one that sets its scale.", "binding_energy_eV": {"Ru 3d5/2": {"r²SCAN": 279.99, "RPBE": 280.0, "PBEsol": 279.99}}, "clean_face's_work_function_eV": {"r²SCAN": 5.05, "RPBE": 4.87, "PBEsol": 5.17}, "work_function_with_the_species_in_r²SCAN_eV": 4.95}, "lines": [{"line": "Al 2p3/2", "atom": "Al1", "which_is": "Al in CH3AlCl, bonded to C and Cl, and to 3 Ru of the surface", "atoms_like_it_with_itself": 1, "bond_lengths_ang": {"C": [1.95], "Cl": [2.31], "surface Ru": [2.54, 2.57, 2.88]}, "height_over_the_clean_face's_outermost_heavy_atom_ang": 2.1, "binding_energy_eV": {"r²SCAN": 72.42, "RPBE": 72.48, "PBEsol": 72.47}, "shifts": [{"from": "free AlMeCl2's Al bonded to C and 2 Cl", "eV": {"r²SCAN": -4.07, "RPBE": -4.01, "PBEsol": -3.74}, "initial-state_part_in_r²SCAN_eV": -0.74, "final-state_part_in_r²SCAN_eV": -3.33}], "in_r²SCAN": {"bader_charge_without_and_with_the_hole_e": [2.0, 1.19], "species'_gain_of_bader_electrons_with_the_hole": 1.58, "correction_for_the_hole's_images_already_included_eV": -0.01}}, {"line": "Cl 2p3/2", "atom": "Cl2", "which_is": "Cl, bonded to 3 Ru of the surface", "atoms_like_it_with_itself": 1, "bond_lengths_ang": {"surface Ru": [2.47, 2.48, 2.49]}, "height_over_the_clean_face's_outermost_heavy_atom_ang": 1.9, "binding_energy_eV": {"r²SCAN": 198.83, "RPBE": 198.9, "PBEsol": 198.95}, "shifts": [{"from": "free AlMeCl2's Cl bonded to Al", "eV": {"r²SCAN": -2.02, "RPBE": -2.05, "PBEsol": -1.78}, "initial-state_part_in_r²SCAN_eV": 1.5, "final-state_part_in_r²SCAN_eV": -3.52}], "in_r²SCAN": {"bader_charge_without_and_with_the_hole_e": [-0.47, -0.03], "species'_gain_of_bader_electrons_with_the_hole": 0.6, "correction_for_the_hole's_images_already_included_eV": 0.0}}, {"line": "C 1s", "atom": "C3", "which_is": "C in CH3AlCl, bonded to 3 H and Al", "atoms_like_it_with_itself": 1, "bond_lengths_ang": {"H": [1.09, 1.09, 1.09], "Al": [1.95]}, "height_over_the_clean_face's_outermost_heavy_atom_ang": 3.9, "binding_energy_eV": {"r²SCAN": 282.95, "RPBE": 283.08, "PBEsol": 283.04}, "shifts": [{"from": "free AlMeCl2's C bonded to 3 H and Al", "eV": {"r²SCAN": -2.37, "RPBE": -2.4, "PBEsol": -2.25}, "initial-state_part_in_r²SCAN_eV": -0.31, "final-state_part_in_r²SCAN_eV": -2.06}], "in_r²SCAN": {"bader_charge_without_and_with_the_hole_e": [-0.73, -1.36], "species'_gain_of_bader_electrons_with_the_hole": 0.62, "correction_for_the_hole's_images_already_included_eV": -0.18}}, {"line": "Cl 2p3/2", "atom": "Cl4", "which_is": "Cl in CH3AlCl, bonded to Al, and to Ru of the surface", "atoms_like_it_with_itself": 1, "bond_lengths_ang": {"Al": [2.31], "surface Ru": [2.47]}, "height_over_the_clean_face's_outermost_heavy_atom_ang": 2.5, "binding_energy_eV": {"r²SCAN": 198.5, "RPBE": 198.54, "PBEsol": 198.53}, "shifts": [{"from": "free AlMeCl2's Cl bonded to Al", "eV": {"r²SCAN": -2.35, "RPBE": -2.41, "PBEsol": -2.2}, "initial-state_part_in_r²SCAN_eV": 0.76, "final-state_part_in_r²SCAN_eV": -3.11}], "in_r²SCAN": {"bader_charge_without_and_with_the_hole_e": [-0.7, -0.1], "species'_gain_of_bader_electrons_with_the_hole": 0.57, "correction_for_the_hole's_images_already_included_eV": -0.02}}, {"line": "Ru 3d5/2", "atom": "Ru5", "which_is": "surface Ru bonded to 9 Ru, and to Cl and Al of the species", "atoms_like_it_with_itself": 1, "bond_lengths_ang": {"Ru": "2.59 to 2.76", "species Cl": [2.47], "species Al": [2.88]}, "height_over_the_clean_face's_outermost_heavy_atom_ang": 0.0, "binding_energy_eV": {"r²SCAN": 279.79, "RPBE": 279.81, "PBEsol": 279.82}, "shifts": [{"from": "the substrate's own line", "eV": {"r²SCAN": -0.2, "RPBE": -0.19, "PBEsol": -0.17}, "initial-state_part_in_r²SCAN_eV": -0.15, "final-state_part_in_r²SCAN_eV": -0.05}], "in_r²SCAN": {"bader_charge_without_and_with_the_hole_e": [0.06, -0.22], "correction_for_the_hole's_images_already_included_eV": 0.0}}, {"line": "Ru 3d5/2", "atom": "Ru6", "which_is": "surface Ru bonded to 9 Ru, and to Cl of the species", "atoms_like_it_with_itself": 3, "bond_lengths_ang": {"Ru": "2.59 to 2.75", "species Cl": [2.49]}, "height_over_the_clean_face's_outermost_heavy_atom_ang": 0.0, "binding_energy_eV": {"r²SCAN": 279.74, "RPBE": 279.75, "PBEsol": 279.77}, "shifts": [{"from": "the substrate's own line", "eV": {"r²SCAN": -0.26, "RPBE": -0.25, "PBEsol": -0.22}, "initial-state_part_in_r²SCAN_eV": -0.2, "final-state_part_in_r²SCAN_eV": -0.06}], "in_r²SCAN": {"bader_charge_without_and_with_the_hole_e": [0.07, -0.2], "correction_for_the_hole's_images_already_included_eV": 0.0}}, {"line": "Ru 3d5/2", "atom": "Ru7", "which_is": "surface Ru bonded to 9 Ru, and to Al of the species", "atoms_like_it_with_itself": 2, "bond_lengths_ang": {"Ru": "2.57 to 2.76", "species Al": [2.57]}, "height_over_the_clean_face's_outermost_heavy_atom_ang": 0.0, "binding_energy_eV": {"r²SCAN": 279.46, "RPBE": 279.48, "PBEsol": 279.48}, "shifts": [{"from": "the substrate's own line", "eV": {"r²SCAN": -0.53, "RPBE": -0.52, "PBEsol": -0.51}, "initial-state_part_in_r²SCAN_eV": -0.48, "final-state_part_in_r²SCAN_eV": -0.05}], "in_r²SCAN": {"bader_charge_without_and_with_the_hole_e": [-0.42, -0.64], "range_of_the_like_atoms'_initial-state_shifts_from_this_one_eV": [0.0, 0.07], "correction_for_the_hole's_images_already_included_eV": 0.0}}], "agreement_of_the_functionals": {"shifts_whose_sign_they_agree_on": 7, "shifts_whose_sign_they_disagree_on": 0, "their_mean_span": "0.15 eV, or 9% of the shifts' mean size"}, "clean_face's_top_atoms'_binding_energies_in_r²SCAN_eV": ["Ru bonded to 9 Ru, 0.0 Å deep: 279.65", "Ru bonded to 12 Ru, 2.0 Å deep: 280.16"], "structure": {"about": "In Å, with z along the outward normal. The atoms with lines are numbered, and the rest of the species and the slab's nearest atoms follow.", "cell_ang": [[10.788, 0.0, 0.0], [-5.394, 9.343, 0.0], [0.0, 0.0, 21.0]], "atoms": ["Al1 0.00 0.00 0.00", "Cl2 4.11 1.21 -0.18", "C3 0.03 -0.81 1.77", "Cl4 0.06 2.28 0.38", "Ru5 0.04 2.00 -2.07", "Ru6 4.09 -0.36 -2.11", "Ru7 1.41 -0.40 -2.11", "H 0.95 -0.55 2.29", "H -0.03 -1.90 1.70", "H -0.81 -0.46 2.37", "Ru 5.45 1.97 -2.11", "Ru 2.77 1.97 -2.12", "Ru -1.35 -0.38 -2.11", "Ru 1.40 -1.92 -4.19", "Ru 4.10 -1.93 -4.17", "Ru 2.75 0.41 -4.19", "Ru 5.45 0.41 -4.17", "Ru 0.06 0.41 -4.16", "Ru -1.30 2.75 -4.16", "Ru 1.40 2.75 -4.16", "Ru 2.74 -2.69 -2.12", "Ru 0.05 -2.70 -2.12", "Ru -2.65 1.97 -2.13", "Ru -1.32 4.33 -2.12", "Ru 5.45 -2.71 -2.12", "Ru 1.42 4.34 -2.12", "Ru 6.83 -0.38 -2.13"]}, "run_times": ["the ground state of a slab in VASP, in PBEsol and then RPBE and then r²SCAN (71 atoms): 922 s on 16 vCPUs (AMD EPYC).", "a core hole of a slab in VASP, in PBEsol and then RPBE and then r²SCAN, 7 runs (71 atoms): 1,023 to 2,132 s each on 16 vCPUs (AMD EPYC, Intel Xeon)."]}